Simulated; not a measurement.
{"formula": "Ca2Rh5B4", "space_group": "Fmmm", "property": "phonon spectrum", "method": {"name": "harmonic phonons by finite displacements in r²SCAN", "program": "The DFT code for the forces and phonopy 4.13 for the interpolation, with our own scripts for the force constants and sums", "known_error": "In our tests on crystals that r²SCAN makes metals without moments, the entropy at 298 K was typically 2% from the measured one and at worst 13% too low (13 crystals), the highest optical frequency at Γ, without any longitudinal shift, typically 4% and at worst 14% (14), and the zone's boundary wasn't tested."}, "notes": ["The force constants are from frozen waves at 5 distinct wavevectors, on a superlattice that is at least 10 Å across.", "The electrons are smeared by 0.15 eV, which weakens any anomaly that comes from the Fermi surface.", "The sums over the modes are given whether or not the crystal survives to each temperature, and leave out anharmonicity, thermal expansion and the electrons' part.", "The k-points can move a metal's low modes far: in our tests a denser mesh raised one by half in one metal, and made a large imaginary one real in another.", "An instability that the Fermi surface causes between the calculated wavevectors could be missed, as could a weak one to a uniform strain.", "The Debye temperature is that of a Debye spectrum with the same mean frequency, and can lie far from the usual one, which rests on the sound waves.", "The dispersion's lines are in the reciprocal axes of the conventional cell, and run from Γ up to the wave that doubles the primitive cell. A point with * is interpolated, which is least sure for the lowest branches, and can make a real mode imaginary.", "Wavevectors q are in the reciprocal axes of the conventional cell. After ≡ comes the shortest equivalent one."], "values": {"has_imaginary_modes": false, "highest_frequency_cm-1": 724, "optical_frequencies_at_gamma_cm-1": [104, 125, 127, 133, 139, 141, 146, 174, 180, 185, 200, 204, 223, 231, 238, 238, 256, 274, 369, 391, 395, 434, 451, 454, 504, 527, 530, 566, 616, 724], "frequencies_at_zone_boundary_cm-1": {"q = (1, 0, 0) ≡ (0, 1, 1)": [47, 98, 113, 122, 126, 127, 132, 153, 153, 163, 164, 176, 184, 185, 190, 201, 203, 211, 230, 239, 281, 336, 347, 416, 430, 434, 453, 465, 562, 587, 590, 628, 681], "q = (0, 1, 0)": [63, 84, 107, 120, 129, 132, 143, 159, 160, 164, 169, 172, 177, 178, 210, 218, 225, 228, 241, 243, 271, 352, 366, 407, 435, 439, 465, 499, 521, 566, 583, 626, 664], "q = (0, 0, 1)": [66, 70, 101, 107, 111, 116, 124, 135, 139, 165, 171, 175, 195, 200, 205, 208, 212, 218, 228, 251, 276, 355, 368, 409, 428, 432, 457, 458, 574, 603, 612, 637, 654], "q = (1/2, 1/2, 1/2)": [79, 100, 116, 121, 129, 133, 149, 149, 154, 155, 177, 190, 193, 197, 209, 216, 220, 225, 233, 237, 253, 351, 369, 383, 394, 461, 463, 507, 525, 568, 610, 613, 661]}, "dispersion_cm-1": {"(ζ, 0, 0)": {"ζ = 0": [0, 0, 0, 104, 125, 127, 133, 139, 141, 146, 174, 180, 185, 200, 204, 223, 231, 237, 238, 256, 274, 369, 391, 395, 434, 451, 454, 504, 527, 530, 566, 616, 724], "ζ = 1/2*": [79, 95, 95, 114, 127, 146, 146, 147, 163, 170, 178, 180, 190, 195, 201, 217, 225, 228, 232, 233, 256, 350, 360, 380, 398, 459, 475, 492, 540, 543, 582, 649, 666], "ζ = 1": [47, 98, 113, 122, 126, 127, 132, 153, 153, 163, 164, 176, 184, 185, 190, 201, 203, 211, 230, 239, 281, 336, 347, 416, 430, 434, 453, 465, 562, 587, 590, 628, 681]}, "(0, ζ, 0)": {"ζ = 0": [0, 0, 0, 104, 125, 127, 133, 139, 141, 146, 174, 180, 185, 200, 204, 223, 231, 237, 238, 256, 274, 369, 391, 395, 434, 451, 454, 504, 527, 530, 566, 616, 724], "ζ = 1/2*": [43, 52, 94, 108, 127, 127, 135, 148, 150, 152, 170, 176, 184, 192, 206, 224, 230, 231, 239, 250, 273, 359, 378, 402, 434, 445, 459, 502, 526, 541, 588, 605, 702], "ζ = 1": [63, 84, 107, 120, 129, 132, 143, 159, 160, 164, 169, 172, 177, 178, 210, 218, 225, 228, 241, 243, 271, 352, 366, 407, 435, 439, 465, 499, 521, 566, 583, 626, 664]}, "(0, 0, ζ)": {"ζ = 0": [0, 0, 0, 104, 125, 127, 133, 139, 141, 146, 174, 180, 185, 200, 204, 223, 231, 237, 238, 256, 274, 369, 391, 395, 434, 451, 454, 504, 527, 530, 566, 616, 724], "ζ = 1/2*": [44, 45, 97, 105, 114, 121, 133, 139, 144, 148, 156, 179, 190, 200, 203, 219, 228, 228, 231, 253, 275, 363, 373, 420, 420, 438, 457, 470, 569, 570, 577, 614, 704], "ζ = 1": [66, 70, 101, 107, 111, 116, 124, 135, 139, 165, 171, 175, 195, 200, 205, 208, 212, 218, 228, 251, 276, 355, 368, 409, 428, 432, 457, 458, 574, 603, 612, 637, 654]}}, "density_of_states": {"bin_width_cm-1": 40, "percent_of_modes": [0, 3, 8, 18, 14, 15, 6, 0, 3, 6, 4, 7, 2, 3, 6, 3, 2, 1, 0]}, "mean_frequency_cm-1": 288, "mean_frequency_by_element_cm-1": {"Ca": 173, "Rh": 182, "B": 478}, "debye_temperature_of_the_mean_frequency_K": 552, "widest_gap_cm-1": 55, "branch_groups": [{"branches": 21, "range_cm-1": [0, 281], "kinetic_energy_percent": {"Rh": 68, "Ca": 28}}, {"branches": 12, "range_cm-1": [336, 724], "kinetic_energy_percent": {"B": 93}}], "zero_point_energy_meV_per_atom": 53.5, "vibrational_free_energy_meV_per_atom": {"50 K": 53, "100 K": 51, "200 K": 40, "298 K": 19, "600 K": -82, "1000 K": -272}, "vibrational_entropy_J_per_K_mol_atoms": {"50 K": 1.5, "100 K": 6.3, "200 K": 16.0, "298 K": 23.7, "600 K": 39.4, "1000 K": 51.7}, "isochoric_heat_capacity_J_per_K_mol_atoms": {"50 K": 3.8, "100 K": 10.4, "200 K": 17.5, "298 K": 20.7, "600 K": 23.7, "1000 K": 24.5}, "isochoric_specific_heat_at_298_K_J_per_g_K": 0.357, "mean_on_site_force_constant_N_per_m": {"Ca": 75, "Rh": 239, "B": 156}, "rms_displacement_along_one_axis_at_298_K_Å": {"Ca": 0.09, "Rh": 0.064, "B": 0.079}, "rms_displacement_along_one_axis_at_0_K_Å": {"Ca": 0.051, "Rh": 0.033, "B": 0.061}, "rms_displacement_by_axis_at_298_K_Å": {"Ca": {"a": 0.098, "b": 0.083, "c": 0.088}, "Rh": {"a": 0.06, "b": 0.067, "c": 0.064}, "B": {"a": 0.077, "b": 0.089, "c": 0.071}}}, "structure": {"cell": {"a": 5.471, "b": 9.772, "c": 11.2}, "sites": [["Ca", "8i", 0, 0, 0.3574], ["Rh", "4a", 0, 0, 0], ["Rh", "8e", 0.25, 0.25, 0], ["Rh", "8f", 0.25, 0.25, 0.25], ["B", "16m", 0, 0.1612, 0.1303]], "relaxed_in": "r²SCAN", "starting_structure": "a measured one from the Crystallography Open Database"}, "ground_state": {"method": "r²SCAN", "program": "dft", "energy_above_hull_meV_per_atom": 4, "magnetic_order": "none"}, "notes_on_the_results": {"notes": ["The zone's boundary is listed only where a wave doubles the cell. The softest mode there has 83% of its kinetic energy on Rh and 12% on Ca. Rh moves furthest."]}, "run_times": {"this_property": ["r²SCAN single point (11 atoms, 480 k-points): 31 s on 4 vCPUs (Intel Xeon).", "r²SCAN single point, 51 runs: from 17 s to 58 s (both of those: 11 atoms, 480 k-points) on 16 vCPUs, summing to 31 min.", "phonopy, phonon spectrum and thermal properties from given force constants (11 atoms): 2 s on 4 vCPUs (AMD EPYC).", "phonopy, phonon density of states from given force constants (11 atoms): 1 s on 4 vCPUs (AMD EPYC).", "phonopy, phonon dispersion from given force constants (11 atoms): 2 s on 4 vCPUs (AMD EPYC).", "Together these used 8.3 vCPU-hours."]}}